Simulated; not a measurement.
{"formula": "La8IrPt3Te4", "space_group": "R-3m", "property": "plasma frequency and Fermi velocity", "method": {"name": "r²SCAN+rVV10", "program": "The DFT code and BoltzTraP2 26.3.1", "known_error": "In our tests on 28 metals, its plasma frequencies missed the measured ones by 13% in the median and were mostly too high, most of all in the magnets Fe and FeSn, at 1.7 and 2.6 times the measured."}, "notes": ["BoltzTraP2 interpolated the bands from 8119 irreducible k-points. The sums over the Fermi surface are at 300 K, without spin–orbit coupling. The plasma frequency is Drude's, unscreened. All electrons are taken to have one mean free path λ, which isn't calculated. Correlations that make electrons heavier are left out."], "structure": {"cell": {"a": 8.571, "c": 23.062}, "sites": [["La", "6c", 0, 0, 0.262], ["La", "18h", 0.1632, 0.8368, 0.0709], ["Ir", "3a", 0, 0, 0], ["Pt", "9e", 0.5, 0, 0], ["Te", "3b", 0, 0, 0.5], ["Te", "9d", 0.5, 0, 0.5]], "relaxed_in": "r²SCAN+rVV10", "starting_structure": "a calculated one from the Alexandria database"}, "values": {"plasma_frequency_eV": 2.54, "rms_fermi_velocity_1e5_m_per_s": 3.62, "resistivity_times_mean_free_path_1e-16_ohm_m2": 30.7, "lowest_plasma_frequency_eV": 2.15, "highest_plasma_frequency_eV": 2.72, "resistivity_times_mean_free_path_along_best_axis_1e-16_ohm_m2": 27.7, "resistivity_times_mean_free_path_along_worst_axis_1e-16_ohm_m2": 39.3}, "ground_state": {"method": "r²SCAN+rVV10", "program": "dft", "energy_above_hull_meV_per_atom": 37, "magnetic_order": "none"}, "notes_on_the_results": {"notes": ["The plasma frequency is 2.72 eV in the ab plane and 2.15 along c, with a root mean square of 2.54. On their own k-mesh, these sums have 0.58 states per eV and atom at the Fermi level.", "The resistivity times λ is 27.7 × 10⁻¹⁶ Ω m² in the ab plane and 39.3 along c, with a harmonic mean of 30.7."]}, "run_times": {"this_property": ["r²SCAN+rVV10 single point with band energies, 24 runs (16 atoms, 100 k-points): from 22 s (bands at 55 k-points) to 5.2 min (bands at 902 k-points) on 16 vCPUs, summing to 57 min.", "BoltzTraP2, band interpolation and Boltzmann transport, 6 runs (16 atoms, 8 bands): from 3 s (28 irreducible k-points) to 44 s (2,635 irreducible k-points) on 4 vCPUs, summing to 66 s.", "BoltzTraP2, band interpolation and Boltzmann transport (16 atoms, 8 bands, 8,119 irreducible k-points): 4.2 min on 32 vCPUs (Intel Xeon).", "Together these used 18 vCPU-hours."]}}